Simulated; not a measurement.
{"formula": "CsVSbI6", "space_group": "P312", "property": "altermagnetism and spin splitting", "method": {"name": "r²SCAN+U+rVV10 (U = 1 eV on V)", "program": "dft", "known_error": "Its classing of a given order agreed with a second analysis for all 137 antiferromagnets in our tests, so it is as sure as the calculated order and structure."}, "notes": ["These values belong to the calculated collinear order, which may well not be the real one, and another order would have others.", "The values leave out spin–orbit coupling.", "The remaining notes are on the crystal's structure and ground state.", "In our tests on five chlorides and bromides, the gap in r²SCAN with a U was up to 1.5 eV too narrow.", "With spin–orbit coupling a gap in r²SCAN+U+rVV10 is usually too narrow, so it needn't be nearer the real one than the gap without.", "r²SCAN+U+rVV10 can choose the wrong magnetic order, or give one to a crystal that really has none."], "caution": "The crystal's structure or ground state is in some doubt; see the notes after the results.", "structure": {"cell": {"a": 7.522, "c": 8.62}, "sites": [["Cs", "1a", 0, 0, 0], ["V", "1d", "1/3", "2/3", 0.5], ["Sb", "1f", "2/3", "1/3", 0.5], ["I", "6l", 0.0162, 0.369, 0.6962]], "relaxed_in": "r²SCAN+U+rVV10 (U = 1 eV on V)", "starting_structure": "a calculated one from the Alexandria database"}, "values": {"is_altermagnet": false, "largest_spin_moment_within_a_sphere_μB": 2.68}, "ground_state": {"method": "r²SCAN+U+rVV10", "program": "dft", "energy_above_hull_meV_per_atom": 72, "magnetic_order": "antiferromagnetic", "kind_of_order_is_decided_in_this_method": false}, "notes_on_the_results": {"notes": ["In the calculated order, spins are opposed in 2/3 of the V–V pairs at 7.52 Å and in all at 8.62 Å. The real crystal's pattern can be another.", "It isn't an altermagnet, since a translation takes one spin's atoms to the other's, which makes the two spins' bands the same at every k-point. None of the orders that were searched is one.", "The remaining notes are on the crystal's structure and ground state.", "The magnetic order is undecided, since the lowest states are too close to rank with confidence. The spins lie 7.5 Å or more apart and hardly couple, so they would be paramagnetic at all but the lowest temperatures.", "The gap depends on the order: in r²SCAN+U+rVV10 and on the same k-points, another state, with a net moment of 3.0 μB per formula unit, has a gap that is 0.14 eV narrower.", "The ground state's band edges weren't searched for again with spin–orbit coupling, so its gap with that may be too wide."]}}